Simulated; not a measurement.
{"property": "XPS core-level shifts at a defect", "host": "wurtzite AlN", "formula": "AlN", "space_group": "P6_3mc", "defect": "Ti on a site of Al next to an interstitial H", "symbol": "Ti_Al–H_i(0)", "charge": 0, "series": ["Core-level shifts of Ti in wurtzite AlN", "Core-level shifts of the host's atoms around a guest on a site of Al next to an interstitial H in wurtzite AlN"], "method": "Every value is calculated by DFT, and not measured, in the plane-wave PAW program VASP 6.6.1. The cell has 160 sites, on a lattice from r²SCAN in our DFT code, with one mean-value k-point, a cutoff of 410 eV and the PAW files Al_GW, H, N and Ti_sv. The start is the lowest state of this charge in an earlier search of many sites, shapes and spins, in r²SCAN and HSE06. Its relaxation is in the meta-GGA r²SCAN, as a closed shell. That state's bonds, charges and core levels are used to choose at most three atoms, within 5.5 Å of the defect. On that structure, r²SCAN, the screened hybrid HSE06 and the GGA PBEsol give each one's binding energy as the difference of two total energies (ΔSCF), without and with a whole core hole. Its electron leaves the cell, the valence electrons relax, and the atoms and the other core electrons are held. The hole has no spin, and there is no spin–orbit coupling. Such an energy holds a constant of the PAW file, so only its shift is given, from a reference in the same supercell. Our own code aligns each cell with the perfect one by its far atoms' core levels, and takes out the potential of a charged defect's images, as Kumagai and Oba's point charges (Phys. Rev. B 89, 195205) in the crystal's calculated static permittivity. Bader charges are from critic2, with the smooth valence density summed in the whole density's basins, so they can differ from all-electron ones. The warm-ups start from neutral atoms' density, which in a charged cell draws a harmless warning from VASP's mixer (BRMIX).", "definitions": "A positive shift is to a higher binding energy. It's that between two peaks of one sample, with one Fermi level, in the limit of few defects. A defect that moves the Fermi level also moves all the peaks together, which isn't counted. A charged defect's own potential is counted, with no screening by free carriers or by a nearby defect of the other sign. The initial-state part is from the Kohn–Sham core level in the ground state, and the screening part is the rest, which is negative where the electrons screen the hole better than at the reference. The final state is the one that an SCF with a closed shell reached, and there are no satellites, widths or intensities. Few atoms lie beside a dilute defect, so a shift doesn't show that its peak could be seen. A small v is a vacancy.", "lab_check": "This method missed its lab check, whose mark was a mean miss of 25%. On 36 shifts of a host's atom with one or two known bonds changed, r²SCAN's mean miss was 0.63 eV, or 56% of the measured shifts' mean size (59% in HSE06 and 52% in PBEsol). Of the 34 that were measured at 0.3 eV or more, it gave 33 the right sign and 1 almost no shift, but it gave the smaller shift of Si–H in silicon the wrong sign. All are lines of O, C, Si, Ge or As, so no metal's line was checked, and none was measured at a lone defect in a bulk crystal. They are of the same bond at a surface, at an interface or in a film, where its strain, screening and charge differ. Our shift was too large in 13 of the 14 where our defect was charged (mostly O–H), and too small in 15 of the 22 where it was neutral. On 6 shifts between two forms of a guest, mostly in heavily doped or implanted samples, r²SCAN's mean miss was 2.55 eV (89%), with every sign right. Most of that miss is from two shifts in SiO₂ between forms of opposite charge, which it made about 2.5 times too large.", "known_error": "In our tests in r²SCAN, a cell about twice as large moved 35 shifts at 16 charged defects by a mean 0.02 eV (1.5% of their mean size) and at most 0.08, and 12 shifts at 6 neutral ones by a mean 0.04 eV (6%) and at most 0.15, at a deep defect in silicon. A cutoff of 600 eV with harder PAW files for the light elements moved 20 shifts by a mean 0.01 eV (0.7%). Like atoms' core levels in the perfect cells differ by up to 0.04 eV, and mostly by under 0.01, so a shift of under 0.1 eV means little. Searching 61 defects again, with three times the random moves, found a lower state at 7 of their 183 stable charges (4%).", "notes": ["H has no core level."], "lines": [{"line": "Ti 2p", "atom": "Ti1", "which": "the defect's own Ti", "neighbours_in_r²SCAN": "1 H at 1.72 Å and 4 N at 1.94 to 2.05 Å", "Bader_charge_in_r²SCAN_e": 1.98, "against": "the line of Ti_Al(+1) in the same crystal", "shift_eV": {"r²SCAN": -0.83, "HSE06": -0.89, "PBEsol": -0.8}, "agreement_between_methods": "The three methods agree on the sign. They span 0.09 eV, or 11% of their mean size.", "parts_in_r²SCAN_eV": {"initial_state": -0.76, "screening": -0.07}, "alignment_and_images_included_in_r²SCAN_eV": -0.4, "reference_sites_in_r²SCAN": [{"neighbours": "4 N at 1.92 to 1.93 Å", "Bader_charge_e": 2.0}]}, {"line": "N 1s", "atom": "N5", "which": "the N whose bonds the defect changes most, or one of several such, which is on or near a site of its own, 1.9 Å from the nearest part of the defect", "neighbours_in_r²SCAN": "3 Al at 1.87 to 1.92 Å and 1 Ti at 1.94 Å", "Bader_charge_in_r²SCAN_e": -2.13, "against": "the line of N in the perfect crystal", "shift_eV": {"r²SCAN": -0.1, "HSE06": -0.07, "PBEsol": -0.08}, "agreement_between_methods": "The three methods agree that it's within 0.1 eV of zero. They span 0.03 eV.", "parts_in_r²SCAN_eV": {"initial_state": 0.21, "screening": -0.31}, "alignment_and_images_included_in_r²SCAN_eV": 0.05, "reference_sites_in_r²SCAN": [{"neighbours": "4 Al at 1.89 to 1.90 Å", "Bader_charge_e": -2.4}]}, {"line": "N 1s", "atom": "N7", "which": "of the N at and around the defect, the one with the largest initial-state shift, which is on or near a site of its own, 2.0 Å from the nearest part of the defect", "neighbours_in_r²SCAN": "3 Al at 1.88 to 1.91 Å and 1 Ti at 1.98 Å", "Bader_charge_in_r²SCAN_e": -2.15, "against": "the line of N in the perfect crystal", "shift_eV": {"r²SCAN": 0.05, "HSE06": 0.08, "PBEsol": 0.06}, "agreement_between_methods": "The three methods agree that it's within 0.1 eV of zero. They span 0.03 eV.", "parts_in_r²SCAN_eV": {"initial_state": 0.38, "screening": -0.33}, "alignment_and_images_included_in_r²SCAN_eV": 0.05, "reference_sites_in_r²SCAN": [{"neighbours": "4 Al at 1.89 to 1.90 Å", "Bader_charge_e": -2.4}]}], "structure_in_r²SCAN": {"shape": "One Ti lies on a 4-fold site of Al, with 1 H at 1.72 Å and 4 N at 1.94 to 2.05 Å. One H lies between the sites, with 1 Ti at 1.72 Å and 2 Al at 1.84 Å. Those two atoms are 1.72 Å apart.", "largest_force_eV_per_Å": 0.02, "triplet_above_the_closed_shell_at_this_structure_and_k_point_eV": 2.98, "nearest_and_most_shifted_atoms": {"columns": "atom, x, y and z (Å from the defect's middle), Bader charge (e), and initial-state shift (eV; Al 2p, N 1s and Ti 2p) from its own site in the perfect crystal, or for one of the defect's own atoms from its reference", "rows": ["Ti1 0.000 0.800 -0.311 +1.98 -0.76", "H2 0.000 -0.800 0.311 -0.65 –", "Al3 -1.479 -1.731 -0.263 +2.41 +0.05", "Al4 1.478 -1.732 -0.263 +2.41 +0.06", "N5 1.662 0.046 -0.966 -2.13 +0.21", "N6 -1.663 0.046 -0.965 -2.13 +0.21", "N7 -0.001 0.973 1.665 -2.15 +0.38", "N8 -0.001 2.765 -0.876 -2.23 +0.11", "N9 1.574 -1.770 1.651 -2.38 -0.09", "N10 -1.576 -1.769 1.651 -2.38 -0.09", "N11 0.000 -2.719 -0.933 -2.38 -0.29", "Al12 1.566 0.026 2.223 +2.40 +0.15", "Al13 -1.568 0.027 2.224 +2.40 +0.15", "Al14 -0.001 -2.653 2.215 +2.40 -0.01", "N15 -0.001 0.938 -3.360 -2.40 +0.19", "Al16 1.581 0.037 -2.847 +2.40 +0.05", "Al17 0.000 -4.464 -0.299 +2.40 -0.16"]}, "references": {"Ti_Al(+1)": "One Ti lies on a 4-fold site of Al, with 4 N at 1.92 to 1.93 Å."}, "primitive_cell_Å": ["3.1071 0.0000 0.0000", "-1.5536 2.6908 0.0000", "0.0000 0.0000 4.9789"], "supercell_matrix": [[-4, 0, 0], [1, -2, 2], [2, 5, 0]], "nearest_image_Å": 12.4}, "run_times": ["r²SCAN relaxation in VASP, with core levels and a triplet's single point, 2 runs (160 to 161 atoms): 443 to 501 s each on 16 vCPUs (AMD EPYC, Intel Xeon).", "r²SCAN relaxation of the perfect cell in VASP, with core levels (160 atoms): 205 s on 16 vCPUs (AMD EPYC).", "r²SCAN single point in VASP, and its Bader charges in critic2, 3 runs (160 to 161 atoms): 201 to 245 s each on 16 vCPUs (AMD EPYC).", "r²SCAN single points without a core hole and with each, in VASP, from a semilocal warm-up, 3 runs (160 to 161 atoms): 313 to 1,156 s each on 16 vCPUs (AMD EPYC).", "HSE06 single point without a core hole, in VASP, from a semilocal warm-up, 3 runs (160 to 161 atoms): 394 to 627 s each on 16 vCPUs (AMD EPYC, Intel Xeon).", "HSE06 single point with a core hole, in VASP, from a semilocal warm-up, 5 runs (160 to 161 atoms): 400 to 1,475 s each on 16 vCPUs (AMD EPYC, Intel Xeon).", "PBEsol single points without a core hole and with each, in VASP, from a semilocal warm-up, 3 runs (160 to 161 atoms): 100 to 527 s each on 16 vCPUs (AMD EPYC, Intel Xeon).", "PBEsol single point without a core hole, in VASP, from a semilocal warm-up (160 atoms): 59 s on 16 vCPUs (Intel Xeon)."]}